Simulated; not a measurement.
{"formula": "V2W3Cr4", "space_group": "P-3m1", "property": "Bader charges", "method": {"name": "r²SCAN, with Bader's analysis of the density", "program": "our DFT code", "known_error": "In our tests on over 100 crystals, our DFT code's and VASP's mean charges of an element differed by 0.01 e in the median, and by about 0.3 e at most, in perchlorates, where our DFT code's match a calculation with all the electrons."}, "notes": ["Sites are numbered by element in the order of the structure's list, and are given only where an element's atoms differ by 0.05 e or more.", "A Bader charge is not an oxidation state: in a salt it's usually smaller, and in an alloy it also counts how the atoms share the space.", "Our own script averages the atoms' charges, and gives any maximum of the density on a bond between two like atoms of a non-metal or metalloid to those atoms.", "Electrons between the atoms, as in an electride, count as an atom's unless the density has a maximum there.", "The values leave out spin–orbit coupling.", "The remaining notes are on the crystal's structure and ground state.", "r²SCAN puts the magnetic metals Cr, Fe and Co too low in energy beside many of their compounds, so one that has been made can seem unstable, most of all where that element is among its competing phases.", "r²SCAN can give a metal moments that are too large, or that the real one lacks, and can choose the wrong order."], "values": {"mean_charges_e": {"V": 0.79, "W": -0.61, "Cr": 0.06}, "charges_of_unlike_sites_e": {"W1": -0.74, "W2": -0.55, "Cr1": 0.15, "Cr2": -0.02}, "mean_basin_volumes_Å3": {"V": 10.3, "W": 17.8, "Cr": 11.8}}, "structure": {"cell": {"a": 4.234, "c": 7.819}, "sites": [["V", "2d", "1/3", "2/3", 0.2152], ["W", "1a", 0, 0, 0], ["W", "2d", "1/3", "2/3", 0.563], ["Cr", "2c", 0, 0, 0.332], ["Cr", "2d", "1/3", "2/3", 0.8902]], "relaxed_in": "r²SCAN", "starting_structure": "a calculated one from the Alexandria database"}, "ground_state": {"method": "r²SCAN", "program": "our DFT code", "energy_above_hull_meV_per_atom": 119, "magnetic_order": "antiferromagnetic"}, "run_times": {"this_property": ["Our DFT code, r²SCAN single point with Bader charges (18 atoms, 450 k-points, spin-polarised): 72 s on 16 vCPUs (AMD EPYC)."]}}